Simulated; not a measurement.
{"formula": "Li5Ce5Si4N12", "space_group": "P-4b2", "property": "effective masses", "method": {"name": "r²SCAN without spin–orbit coupling or phonons, as the bare bands' conductivity masses, averaged over each edge's carriers at 300 K", "program": "The DFT code and BoltzTraP2 26.3.1"}, "notes": ["A carrier's mass is the harmonic mean over directions.", "The distance to the next band is the least at one k-point, among the states within 0.1 eV of the edge.", "A density-of-states mass is that of one band with both spins which would hold as many carriers.", "The moments are held in their order, which a real crystal may have lost at 300 K. Another order, even of nearly the same energy, can halve or double a heavy mass.", "Values are capped at 50 mₑ. A heavier mass is only rough, and the interpolation's noise can make it far too light.", "The remaining notes are on the crystal's structure and ground state.", "r²SCAN leaves the 4f electron of trivalent Ce at the Fermi level, which can make an insulator a metal. A partly filled 4f shell has several states in r²SCAN, and a calculation can end in one that is up to 0.1 eV per atom above the lowest.", "Beside the open 4f shell of trivalent Ce, Eu or Yb, the gap in r²SCAN usually opens at the 4f levels, and was 4 to 8 times too narrow in our tests on five oxides.", "r²SCAN can choose the wrong magnetic order, or give one to a crystal that really has none."], "caution": "Some of these results are doubtful; see the notes after them.", "structure": {"cell": {"a": 10.942, "c": 5.546}, "sites": [["Li", "2c", 0, 0.5, 0], ["Li", "8i", 0.114, 0.2929, 0.1455], ["Ce", "2d", 0, 0.5, 0.5], ["Ce", "8i", 0.1183, 0.8796, 0.2686], ["Si", "8i", 0.1104, 0.7323, 0.7625], ["N", "4g", 0.2133, 0.7133, 0], ["N", "4h", 0.1718, 0.6718, 0.5], ["N", "8i", 0.0316, 0.333, 0.8013], ["N", "8i", 0.1054, 0.8926, 0.7339]], "relaxed_in": "r²SCAN", "starting_structure": "a calculated one from the Materials Project"}, "values": {"electron_mass_mₑ": 5.1, "electron_masses_by_direction_mₑ": {"in the ab plane": 5.7, "along c": 4.1}, "electron_density_of_states_mass_mₑ": 3.2, "effective_density_of_conduction_states_at_300_K_per_cm3": 1.4e+20, "conduction_bottom_at": "M", "distance_to_the_next_conduction_band_of_its_spin_eV": 0.0, "distance_to_the_conduction_bottom_of_the_other_spin_eV": 0.24, "hole_mass_mₑ": "over 50", "hole_masses_by_direction_mₑ": {"in the ab plane": "over 50", "along c": 49}, "hole_density_of_states_mass_mₑ": 20, "effective_density_of_valence_states_at_300_K_per_cm3": 2.3e+21, "valence_top_at": "Γ", "distance_to_the_next_valence_band_of_its_spin_eV": 0.0, "distance_to_the_valence_top_of_the_other_spin_eV": 2.42}, "ground_state": {"method": "r²SCAN", "program": "dft", "energy_above_hull_meV_per_atom": 11, "magnetic_order": "ferromagnetic", "kind_of_order_is_decided_in_this_method": false}, "notes_on_the_results": {"notes": ["Two bands of one spin meet at the conduction bottom, to within 5 meV.", "The valence band comes within 0.02 eV of its top at M too.", "Holes, whose edge lies at Γ: 100 mₑ in the ab plane and 48.6 along c, with a harmonic mean of 75. Their band comes within 0.02 eV of that edge at M, where the gap counts as direct. Their density-of-states mass, that of one band with both spins which would hold as many carriers as all their valleys do, is 20.2 mₑ. At the edge's own wavevector, the next band of its spin lies 0.02 eV lower. Among the states within 0.1 eV of the edge, that vertical distance falls to zero. The other spin's edge lies about 2.42 eV lower.", "The gap of these bands, 0.39 eV, is well under HSE06's, 2.36, so their edges may be other states than the real ones, or have other shapes.", "The conduction band may be cerium's 4f, which r²SCAN misplaces.", "The remaining notes are on the crystal's structure and ground state.", "The magnetic order is undecided, since the lowest states are too close to rank with confidence."], "on_the_method": {"known_error": "We have no test on magnets or on bands as narrow as its electrons' and holes', whose masses depend strongly on the functional, and whose real carriers often hop as small polarons."}}, "run_times": {"this_property": ["r²SCAN single point with band energies, 6 runs (52 atoms, 72 k-points, spin-polarised): from 20 min (bands at 18 k-points) to 35 min (bands at 320 k-points) on 16 vCPUs (AMD EPYC), summing to 2.7 h.", "BoltzTraP2, band interpolation and Boltzmann transport (52 atoms, 26 bands, 105 irreducible k-points): 7 s on 4 vCPUs (AMD EPYC).", "Together these used 44 vCPU-hours."]}}